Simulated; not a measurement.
{"formula": "Co2Mn3O8", "space_group": "Pmn2_1", "property": "a calculation that gave no result", "of": {"calculation": "magnetocrystalline anisotropy", "settings": {"functional": "r2SCAN", "self-consistent": false}}, "method": {"name": "magnetocrystalline anisotropy, for the crystal as relaxed in r²SCAN+U (U = 2.3 eV on Co and 1.7 eV on Mn)", "program": "dft"}, "notes": ["The remaining notes are on the crystal's structure and ground state.", "In our tests on oxides, the gap in r²SCAN with a U missed measured ones by 0.5 eV on average, and was about as often too wide as too narrow.", "r²SCAN+U can choose the wrong magnetic order, or give one to a crystal that really has none."], "structure": {"cell": {"a": 5.745, "b": 4.915, "c": 9.324}, "sites": [["Co", "2a", 0, 0.1712, 0], ["Co", "2a", 0, 0.173, 0.3958], ["Mn", "2a", 0, 0.8235, 0.6826], ["Mn", "4b", 0.2405, 0.6667, 0.1846], ["O", "2a", 0, 0.1582, 0.7901], ["O", "2a", 0, 0.493, 0.5771], ["O", "2a", 0, 0.5411, 0.0706], ["O", "2a", 0, 0.8099, 0.2929], ["O", "4b", 0.2216, 0.016, 0.5657], ["O", "4b", 0.237, 0.655, 0.7881]], "relaxed_in": "r²SCAN+U (U = 2.3 eV on Co and 1.7 eV on Mn)", "starting_structure": "a measured one from the Crystallography Open Database"}, "ground_state": {"method": "r²SCAN+U", "program": "dft", "energy_above_hull_meV_per_atom": 0, "magnetic_order": "ferrimagnetic"}, "notes_on_the_results": {"notes": ["The anisotropy is not settled, since the spins' response to spin–orbit coupling comes out unstable. An unstable response may be the method's fault, or the calculated collinear order may be no minimum."]}, "run_times": {"this_calculation": ["r²SCAN single point with force-theorem magnetic anisotropy, stopped by an error, 3 runs (26 atoms, 54 k-points, spin-polarised): 80 s to 2.2 min each on 16 vCPUs (AMD EPYC), summing to 5.0 min."]}}